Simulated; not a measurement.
{"formula": "Ba2ZnF6", "space_group": "I4/mmm", "property": "band gap under pressure", "method": {"name": "r²SCAN, from cells of slightly less and more volume with the shape and atoms relaxed, at 0 K", "program": "dft", "known_error": "In our tests of r²SCAN on nine mostly stiff crystals without moments, the gap's dE/d ln V was on average 1.0 eV from the measured one and its dE/dP 7 meV per GPa, though a soft crystal's error per GPa can be many times that."}, "notes": ["The remaining notes are on the crystal's structure and ground state.", "The gap of a halide in r²SCAN is typically 25 to 35% too narrow, by our tests."], "values": {"gap_slope_with_pressure_meV_per_GPa": 46.9, "gap_slope_with_log_volume_eV": -3.13, "least_direct_gap_slope_with_log_volume_eV": -2.26, "hydrostatic_bulk_modulus_GPa": 66.7}, "structure": {"cell": {"a": 4.123, "c": 15.961}, "sites": [["Ba", "4e", 0, 0, 0.3496], ["Zn", "2a", 0, 0, 0], ["F", "4c", 0, 0.5, 0], ["F", "4d", 0, 0.5, 0.25], ["F", "4e", 0, 0, 0.1212]], "relaxed_in": "r²SCAN", "starting_structure": "a calculated one from the Materials Project"}, "ground_state": {"method": "r²SCAN", "program": "dft", "energy_above_hull_meV_per_atom": 4, "band_gap_eV": 5.71, "magnetic_order": "none"}, "notes_on_the_results": {"notes": ["With 2% less and more volume (steps of 0.02 in ln V), and the shape and atoms relaxed, the pressure changes by +1.39 and −1.28 GPa, which is a bulk modulus of 66.7 GPa. Each 1% of volume changes a by 0.25% and c by 0.50%.", "The r²SCAN gap changes by +63 meV when squeezed and by −62 meV when stretched, so dE/d ln V is −3.13 eV and dE/dP is 46.9 meV per GPa.", "The least direct gap changes by +46 meV when squeezed and by −45 meV when stretched, so its dE/d ln V is −2.26 eV and its dE/dP is 33.9 meV per GPa."]}, "run_times": {"this_property": ["r²SCAN relaxation in a fixed cell, 7 runs (9 atoms, 400 k-points): from 9 s (3 steps) to 17 s (5 steps) on 16 vCPUs (AMD EPYC), summing to 87 s.", "r²SCAN single point with band energies, 3 runs (9 atoms, 64 k-points, bands at 39 k-points): 5 to 7 s each on 4 vCPUs (AMD EPYC), summing to 17 s.", "Together these used 24 vCPU-minutes."]}}